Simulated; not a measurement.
{"material": "TiC on AlGaN₂(0001)", "family": "contacts to nitride semiconductors", "design": {"semiconductor": "AlGaN2", "face": "(0001)", "contact": "TiC"}, "name": "TiC on AlGaN₂(0001)", "semiconductor": "AlGaN2", "semiconductor_face": "(0001)", "contact": "TiC", "contact_structure": "rock salt", "contact_space_group": "Fm-3m", "spin": "none, so any magnetic order is left out", "terminating_element": null, "segregated_element": null, "method": "Periodic cells of alternating semiconductor and contact, each with two interfaces and its own orientation of the contact, which takes the strain. The learned potential PET-MAD chose each cell's endings and arrangement. Our DFT code then relaxed all but the semiconductor's middle in r²SCAN (PAW, 480 eV). A barrier joins r²SCAN's Fermi level to the bulk's HSE06 band edges through the electrostatic potential in that middle, with spin–orbit coupling in the valence edge. It is the named face's, and the interface energy is the mean of that face's and the opposite one's. The interface energy is against the bulk semiconductor and the strained contact, whose strain energy is the learned potential's, at the chemical potentials given, which are in the middle of any range that is left free, and against the pure element for any added atoms. That with no reservoir has each cell at the potentials that favour it least, of those that the two crystals allow with the difference between the two mixed elements held as given. A relaxation has settled once its forces are under 0.12 eV/Å and the next step promises under 0.03 eV, or once they are under 0.35 eV/Å and two steps have gained under 0.03 eV.", "check_against_measurements": {"summary": "This method failed its comparison with measurements on such contacts. Against published electron barriers of 13 contacts on GaN and AlN, it was 1.16 eV off (root mean square), though studies of n-type and p-type layers differ by more than that among themselves. Within one study, the difference between two contacts was 1.00 eV off, which is worse than the 0.42 eV of predicting none. AlGaN₂, BN, most compounds and interface energies are unchecked. That comparison came before the search was made to favour stoichiometric faces, and a rerun of most of its cases was still worse than predicting none. The calculated gaps of GaN and AlN are 3.15 and 5.61 eV, against a measured 3.43 (Liu et al., MRS Proceedings) and 6.02 (Physical Review B 82, 075208, 2010). So these values are this method's, and aren't known to be a real contact's.", "properties": {}}, "notes": ["across this face the ordered alloy is a stack of pure planes, and each face is tried with only three of its four endings, so which parent compound's layer the contact meets, and a surplus of up to a plane, needn't be a preference", "on this polar face the barrier is rough, as the potential's slope in the semiconductor's middle is followed in a straight line to the face", "every interface is clean and at 0 K; the search lets the outer 3 to 4 Å of each crystal mix, which for a reactive metal can take up most or all of the contact, as that may be only 11 Å thick", "the search is short and can miss the lowest arrangement, and the barriers have no image lowering or band bending", "the k-mesh is shifted to leave out the zone's centre, so states at a band's very edge aren't sampled; a negative barrier means that the Fermi level lies in the band, and its size is rough", "VASP supplied the band edges' small steps from the k-mesh to the true extrema, and the spin–orbit shift", "the two mixed elements' chemical potentials differ as the energies of formation of AlN and GaN do, or as nearly as the contact allows", "in choosing the cells, any more or less N than a stoichiometric face has was priced at whichever end of the semiconductor's range of chemical potentials favours it least", "AlGaN₂ is an ordered crystal, which stands for the alloy with equal parts", "the search could add or remove outer atoms, so the element that meets the contact needn't be the one that usually ends this face"], "caution": "Some of these results are doubtful; see the notes after them.", "electron_barrier_eV": 1.86, "hole_barrier_eV": 2.32, "hse06_band_gap_eV": 4.18, "interface_energy_J_per_m2": -0.12, "interface_energy_with_no_reservoir_J_per_m2": 1.26, "values_are": "means over the cells", "cells_without_a_result": 0, "barrier_standard_error_eV": 0.27, "barrier_standard_error_is": "from the 0.27 eV by which such a contact's cells usually scatter", "chemical_potentials_against_the_elements_eV": {"Al": -2.6, "Ga": -0.65, "N": -0.65, "Ti": -1.04, "C": -1.04}, "cells": [{"contact_face": "(111)", "contact_strains_percent": [2.8, 2.8], "area_angstrom2": 25.7, "formula": "C15Al12Ga12N26Ti18", "electron_barrier_eV": 1.86, "hole_barrier_eV": 2.32, "interface_energy_J_per_m2": -0.12, "rough_electron_barrier_at_the_opposite_face_eV": 1.1, "k_mesh": [6, 6, 1], "largest_force_eV_per_angstrom": 0.069, "relaxation_settled": true, "thickest_mixed_layer_angstrom": 0.0, "contact_atoms": 33, "contact_atoms_over_3.6_angstrom_from_the_semiconductors": 19, "structure_from_the_learned_potential": {"lattice_angstrom": [[0.0, 5.448, 0.0], [-4.718, -2.724, 0.0], [-1.577, -0.905, 35.705]], "species": ["Ti", "Ti", "Ti", "C", "C", "C", "Ti", "Ti", "Ti", "N", "N", "N", "Ga", "Ga", "Ga", "N", "N", "N", "Al", "Al", "Al", "N", "N", "N", "Ga", "Ga", "Ga", "N", "N", "N", "Al", "Al", "Al", "N", "N", "N", "Ga", "Ga", "Ga", "N", "N", "N", "Al", "Al", "Al", "N", "N", "N", "Ga", "Ga", "Ga", "Al", "N", "N", "N", "Al", "Al", "N", "N", "Ti", "Ti", "Ti", "C", "C", "C", "Ti", "Ti", "Ti", "C", "C", "C", "Ti", "Ti", "Ti", "C", "C", "C", "Ti", "Ti", "Ti", "C", "C", "C"], "cartesian_positions_angstrom": [[-1.568, 0.9, -14.889], [-3.14, 3.624, -14.889], [0.005, 3.624, -14.891], [-3.141, 1.806, -13.459], [-1.569, 4.53, -13.459], [0.004, 1.805, -13.459], [-3.141, -0.009, -12.513], [0.005, 5.439, -12.513], [-1.568, 2.715, -12.513], [-0.0, -0.001, -10.524], [-3.146, -0.0, -10.524], [-1.573, 2.724, -10.524], [-1.573, 4.539, -9.837], [-0.0, 1.815, -9.837], [-3.146, 1.815, -9.837], [0.0, 1.816, -7.91], [-1.573, -0.908, -7.91], [-3.146, 1.816, -7.91], [-3.146, -0.0, -7.309], [-0.0, -0.0, -7.309], [-1.573, 2.724, -7.309], [-3.147, 0.001, -5.436], [-0.001, 0.001, -5.436], [-1.574, 2.725, -5.436], [-4.719, -0.907, -4.751], [-1.574, 4.541, -4.751], [-3.146, 1.817, -4.751], [-4.718, -0.908, -2.798], [-1.573, 4.54, -2.798], [-3.145, 1.816, -2.798], [-3.145, 0.0, -2.226], [0.0, 0.0, -2.226], [-1.573, 2.724, -2.226], [-3.145, 0.0, -0.334], [0.0, 0.0, -0.334], [-1.573, 2.724, -0.334], [-4.718, -0.908, 0.334], [-1.573, 4.54, 0.334], [-3.145, 1.816, 0.334], [-4.718, -0.908, 2.3], [-1.573, 4.54, 2.3], [-3.145, 1.816, 2.3], [-3.145, 0.0, 2.872], [0.0, 0.0, 2.872], [-1.573, 2.724, 2.872], [-3.146, 0.0, 4.766], [-0.001, 0.0, 4.766], [-1.574, 2.725, 4.847], [-4.681, -0.929, 5.408], [-1.573, 4.585, 5.409], [-3.184, 1.795, 5.408], [-1.574, 2.723, 7.522], [-3.164, 1.805, 7.407], [-4.701, -0.919, 7.408], [-1.574, -0.888, 7.407], [-3.146, -0.0, 8.063], [-0.001, 0.0, 8.063], [-3.146, -0.001, 9.905], [-0.0, 0.001, 9.905], [-1.573, 0.663, 11.036], [-4.506, 1.031, 11.038], [-3.358, -1.693, 11.038], [-0.033, 1.833, 12.175], [-1.574, 4.502, 12.174], [-3.114, 1.834, 12.175], [-1.573, 2.725, 13.433], [-3.146, 0.0, 13.548], [-0.001, 0.0, 13.548], [-1.573, 0.899, 14.698], [0.005, 3.633, 14.698], [-3.151, -1.816, 14.697], [-0.006, 1.819, 15.957], [-3.138, 1.819, 15.957], [-1.572, -0.917, 15.957], [-3.145, -0.004, 17.189], [-1.572, 2.72, 17.184], [0.0, -0.004, 17.189], [-1.572, 0.903, 18.403], [0.003, 3.63, 18.403], [-3.147, -1.818, 18.403], [0.001, 1.81, 19.682], [-3.144, 1.81, 19.682], [-1.572, -0.914, 19.682]]}, "structure_relaxed_in_r2scan": {"lattice_angstrom": [[0.0, 5.448, 0.0], [-4.718, -2.724, 0.0], [-1.571, -0.909, 35.546]], "species": ["Ti", "Ti", "Ti", "C", "C", "C", "Ti", "Ti", "Ti", "N", "N", "N", "Ga", "Ga", "Ga", "N", "N", "N", "Al", "Al", "Al", "N", "N", "N", "Ga", "Ga", "Ga", "N", "N", "N", "Al", "Al", "Al", "N", "N", "N", "Ga", "Ga", "Ga", "N", "N", "N", "Al", "Al", "Al", "N", "N", "N", "Ga", "Ga", "Ga", "Al", "N", "N", "N", "Al", "Al", "N", "N", "Ti", "Ti", "Ti", "C", "C", "C", "Ti", "Ti", "Ti", "C", "C", "C", "Ti", "Ti", "Ti", "C", "C", "C", "Ti", "Ti", "Ti", "C", "C", "C"], "cartesian_positions_angstrom": [[-1.573, 0.906, -14.891], [-3.144, 3.632, -14.891], [-0.0, 3.631, -14.893], [-3.144, 1.815, -13.482], [-1.574, 4.54, -13.484], [0.0, 1.814, -13.482], [-3.145, -0.001, -12.528], [0.0, 5.446, -12.528], [-1.571, 2.724, -12.528], [0.0, -0.0, -10.499], [-3.146, -0.0, -10.499], [-1.573, 2.724, -10.499], [-1.573, 4.54, -9.849], [0.0, 1.816, -9.849], [-3.145, 1.816, -9.849], [-0.001, 1.816, -7.888], [-1.572, -0.907, -7.888], [-3.145, 1.815, -7.888], [-3.146, -0.001, -7.313], [0.001, -0.0, -7.313], [-1.573, 2.725, -7.313], [-3.145, -0.0, -5.422], [0.0, -0.0, -5.422], [-1.572, 2.724, -5.422], [-4.718, -0.908, -4.756], [-1.573, 4.54, -4.756], [-3.145, 1.816, -4.756], [-4.718, -0.908, -2.798], [-1.573, 4.54, -2.798], [-3.145, 1.816, -2.798], [-3.145, 0.0, -2.226], [0.0, 0.0, -2.226], [-1.573, 2.724, -2.226], [-3.145, 0.0, -0.334], [0.0, 0.0, -0.334], [-1.573, 2.724, -0.334], [-4.718, -0.908, 0.334], [-1.573, 4.54, 0.334], [-3.145, 1.816, 0.334], [-4.718, -0.908, 2.3], [-1.573, 4.54, 2.3], [-3.145, 1.816, 2.3], [-3.145, 0.0, 2.872], [0.0, 0.0, 2.872], [-1.573, 2.724, 2.872], [-3.145, -0.0, 4.76], [0.0, -0.0, 4.76], [-1.573, 2.724, 4.767], [-4.715, -0.91, 5.43], [-1.572, 4.544, 5.43], [-3.148, 1.814, 5.43], [-1.572, 2.724, 7.914], [-3.145, 1.817, 7.387], [-4.718, -0.908, 7.387], [-1.574, -0.909, 7.387], [-3.146, 0.0, 8.005], [-0.001, -0.0, 8.005], [-3.146, -0.001, 9.855], [0.0, 0.001, 9.855], [-1.572, 0.708, 10.922], [-4.544, 1.007, 10.922], [-3.317, -1.717, 10.922], [-0.018, 1.826, 12.083], [-1.572, 4.518, 12.082], [-3.126, 1.826, 12.083], [-1.572, 2.723, 13.336], [-3.145, -0.001, 13.423], [0.001, -0.001, 13.423], [-1.572, 0.905, 14.566], [0.003, 3.632, 14.566], [-3.147, -1.816, 14.565], [-0.004, 1.818, 15.829], [-3.14, 1.817, 15.829], [-1.572, -0.914, 15.829], [-3.144, -0.002, 17.041], [-1.572, 2.723, 17.033], [0.001, -0.001, 17.041], [-1.571, 0.905, 18.252], [0.003, 3.631, 18.252], [-3.146, -1.816, 18.25], [0.0, 1.815, 19.515], [-3.144, 1.814, 19.516], [-1.571, -0.91, 19.516]]}}], "notes_on_the_results": {"notes": ["a negative interface energy may mean that the two crystals gain by reacting, or may come from where a free chemical potential was put in its range. The barrier is that of the arrangements found, and another search could give a different one", "the search could add or remove atoms at the chemical potentials given, as if from a reservoir, and the interface energy includes what that gained; had the two crystals been their only source, with pure elements left over or the alloy's proportions shifted, the same cells would give 1.26 J/m², or less if those elements reacted in turn"]}, "run_times": ["structure search with the learned potential PET-MAD, 3 runs (83 to 212 atoms): 523 to 1,046 s each on 16 vCPUs (AMD EPYC, Intel Xeon).", "r²SCAN relaxation in our DFT code (83 atoms): 178 s on 16 vCPUs (AMD EPYC).", "r²SCAN single point in our DFT code (83 atoms): 292 s on 16 vCPUs (Intel Xeon)."]}